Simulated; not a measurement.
{"formula": "C12H16S2", "space_group": "Pc", "property": "effective masses", "method": {"name": "r²SCAN+rVV10 without spin–orbit coupling or phonons, as the bare bands' conductivity masses, averaged over each edge's carriers at 300 K", "program": "The DFT code and BoltzTraP2 26.3.1"}, "notes": ["A carrier's mass is the harmonic mean over directions.", "The distance to the next band is the least at one k-point, among the states within 0.1 eV of the edge.", "A density-of-states mass gives the effective density of states at 300 K, and can lie under the conductivity mass where a band isn't parabolic.", "Values are capped at 50 mₑ. A heavier mass is only rough, and the interpolation's noise can make it far too light.", "Coordinates of k are in the reciprocal axes of the conventional cell.", "The remaining notes are on the crystal's structure and ground state.", "In a crystal of molecules, the gap in r²SCAN+rVV10 was typically 35 to 45% narrower than by G₀W₀ in our tests."], "structure": {"cell": {"a": 4.368, "b": 13.383, "c": 9.563, "beta": 95.13}, "sites": [["C", "2a", 0, 0.0123, 0], ["C", "2a", 0.0335, 0.152, 0.1827], ["C", "2a", 0.078, 0.2976, 0.356], ["C", "2a", 0.2073, 0.0735, 0.1063], ["C", "2a", 0.2472, 0.2168, 0.2787], ["C", "2a", 0.3527, 0.2884, 0.7721], ["C", "2a", 0.3968, 0.4301, 0.941], ["C", "2a", 0.5724, 0.35, 0.8693], ["C", "2a", 0.7182, 0.1249, 0.7977], ["C", "2a", 0.7949, 0.4269, 0.176], ["C", "2a", 0.8475, 0.0722, 0.888], ["C", "2a", 0.9202, 0.3693, 0.261], ["H", "2a", 0.1384, 0.0452, 0.4538], ["H", "2a", 0.2437, 0.3384, 0.4279], ["H", "2a", 0.1845, 0.2484, 0.8287], ["H", "2a", 0.2298, 0.3352, 0.6918], ["H", "2a", 0.2203, 0.3986, 1.002], ["H", "2a", 0.2869, 0.4826, 0.8645], ["H", "2a", 0.3224, 0.0215, 0.1822], ["H", "2a", 0.3776, 0.1703, 0.3573], ["H", "2a", 0.386, 0.1095, 0.0507], ["H", "2a", 0.4155, 0.2533, 0.2175], ["H", "2a", 0.6913, 0.3012, 0.9483], ["H", "2a", 0.7464, 0.3847, 0.8101], ["H", "2a", 0.8277, 0.0277, 0.5553], ["H", "2a", 0.8633, 0.1155, 0.2431], ["H", "2a", 0.9037, 0.1999, 0.1056], ["H", "2a", 0.9153, 0.2629, 0.4225], ["S", "2a", 0.5478, 0.1965, 0.6702], ["S", "2a", 0.6419, 0.4903, 0.5588]], "relaxed_in": "r²SCAN+rVV10", "starting_structure": "a measured one from the Crystallography Open Database"}, "values": {"electron_mass_mₑ": 3.7, "electron_masses_by_direction_mₑ": {"at 21° from [101]": 1.7, "along b": 6.8, "at 20° from [10−1]": 12}, "electron_density_of_states_mass_mₑ": 7.2, "effective_density_of_conduction_states_at_300_K_per_cm3": 4.9e+20, "conduction_bottom_at": "near k = (0.22, 0.5, 0.41)", "distance_to_the_next_conduction_band_eV": 0.0, "hole_mass_mₑ": 7.3, "hole_masses_by_direction_mₑ": {"at 14° from the normal to the ab plane": 3.4, "at 14° from a": 9.4, "along b": "over 50"}, "hole_density_of_states_mass_mₑ": 5.7, "effective_density_of_valence_states_at_300_K_per_cm3": 3.4e+20, "valence_top_at": "Γ", "distance_to_the_next_valence_band_eV": 0.02}, "ground_state": {"method": "r²SCAN+rVV10", "program": "dft", "energy_above_hull_meV_per_atom": 213, "magnetic_order": "none"}, "notes_on_the_results": {"notes": ["The conduction band comes within 0.02 eV of its bottom at Γ too.", "Holes, whose edge lies at Γ: 3.44 mₑ at 14° from the normal to the ab plane, 9.36 at 14° from a and 92 along b, with a harmonic mean of 7.34. Their density-of-states mass, with all bands and valleys, is 5.69 mₑ. At the edge's own wavevector, the next band lies 0.21 eV lower. Among the states within 0.1 eV of the edge, that vertical distance falls to about 0.02 eV.", "The remaining notes are on the crystal's structure and ground state.", "Its volume ends 6% smaller than in the measured structure from which it began. The calculation leaves out thermal and zero-point expansion."], "on_the_method": {"known_error": "We have no test on crystals of molecules or on bands as narrow as its electrons' and holes', whose masses depend strongly on the functional, and whose real carriers often hop as small polarons."}}, "run_times": {"this_property": ["r²SCAN+rVV10 single point with band energies, 7 runs (60 atoms, 16 k-points): from 10 s (bands at 1 k-point) to 86 s (bands at 320 k-points) on 16 vCPUs (AMD EPYC), summing to 5.0 min.", "BoltzTraP2, band interpolation and Boltzmann transport (60 atoms, 7 bands, 545 irreducible k-points): 12 s on 4 vCPUs (Intel Xeon).", "Together these used 81 vCPU-minutes."]}}